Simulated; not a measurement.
{"material": "amorphous Si₈₉Na₁₁ oxide", "family": "silicate glasses and oxynitrides", "design": {"base": "Si", "second": "Na", "second_percent": 11, "third": null, "third_percent": 0, "fourth": null, "fourth_percent": 0, "nitrogen": 0}, "nominal_atomic_percent": {"Na": 3.88, "O": 64.73, "Si": 31.39}, "method": "One cell of this glass, which learned potentials quenched from the melt and DFT then relaxed. One cell's values scatter about the glass's. Springs kept the hot anions from pairing. So fast a quench leaves more disorder than a real glass has, and the composition may really crystallise or unmix. VASP then calculated the cells in r²SCAN+rVV10 at one k-point, without spin. A cell counts as relaxed if no force is over 0.15 eV/Å. A learned potential proposes how the ions follow a strain or a field, and directions in which it slides are pinned. That can leave one cell's modulus a fifth too high. The moduli are Voigt's averages, an upper bound. Neighbours are counted within 1.32 times the cation's usual distance to its three nearest anions, and their means are over the cations. The mean bond length averages each kind of bond's median. The formation energy is from the elements' crystals and molecules, whose runs had their own cutoff and k-meshes, with no correction. The electrons' responses are plain r²SCAN's. The spectrum is of independent electrons on a finer mesh, with the empty bands raised by HSE06's shift. Tauc's line is fitted where α is 30,000 to 200,000 per cm, and no gap is given where it ends well below the cells' lowest transitions. The index is at 633 nm, from ε∞ in a finite field, with that spectrum's dispersion.", "check_against_measurements": {"summary": "Against measurements on dense films and bulk glasses of oxides and oxynitrides, this method's mean error, and its root-mean-square error in a change, were: density 1% low and 5% (45 cases); Young's modulus 18% low and 21% (29 cases); index 1% high and 3% (34 cases); dielectric constant κ 3% low and 37% (76 cases); Tauc gap 13% low and 23% (31 cases, and 1 with no value). Over amorphous materials of all sorts, they were 1% high and 2% for 50 bond lengths, and 1% high and 13% for 53 coordination numbers. No formation energy or thermal conductivity was compared.", "properties": {"density": {"bar": "met", "least_change_taken_as_resolved": "12%"}, "Young's modulus": {"bar": "missed, with an error in a change of 21% (23% among films), against a bar of 11% and 64% for predicting no change", "least_change_taken_as_resolved": "26%"}, "refractive index": {"bar": "missed, with an error in a change of 4.1% among films, against a bar of 3.5% and 19% for predicting no change", "least_change_taken_as_resolved": "7%"}, "dielectric constant κ": {"bar": "missed, with an error in a change of 37% (45% among films), against a bar of 15% and 90% for predicting no change", "least_change_taken_as_resolved": "45%"}, "Tauc gap": {"bar": "missed, with an error in a change of 23%, against a bar of 9% and 39% for predicting no change", "least_change_taken_as_resolved": "26%"}, "mean bond length": {"bar": "missed, with an error in a change of 2.7% among films, against a bar of 2% and 22% for predicting no change", "least_change_taken_as_resolved": "4%"}, "mean coordination number": {"bar": "missed, with an error in a change of 13% (15% among films), against a bar of 10% and 69% for predicting no change", "least_change_taken_as_resolved": "17%"}}}, "atoms_in_the_cell": {"Na": 4, "O": 66, "Si": 32}, "density_g_per_cm3": 2.465, "youngs_modulus_gpa": 82.325, "mean_coordination": 4.167, "mean_bond_length_angstrom": 1.732, "formation_energy_ev_per_atom": -2.927, "static_dielectric_constant": 4.591, "refractive_index": 1.512, "tauc_gap_ev": 7.179, "bulk_modulus_gpa": 47.895, "shear_modulus_gpa": 33.92, "electronic_dielectric_constant": 2.261, "hse06_gap_between_levels_at_gamma_ev": 5.976, "failures": [], "structure_from_the_learned_potential": {"cubic_cell_side_angstrom": 11.152, "positions_angstrom": {"Na": [[2.796, 0.94, 9.018], [3.883, 10.578, 1.296], [0.733, 10.39, 1.286], [1.391, 1.177, 3.696]], "O": [[7.297, 5.766, 0.373], [6.207, 1.78, 8.757], [7.332, 6.401, 8.878], [6.324, 9.975, 2.659], [6.129, 7.341, 2.618], [1.944, 9.603, 8.155], [0.773, 5.518, 4.259], [8.443, 5.85, 3.689], [9.132, 7.521, 10.358], [8.252, 8.04, 1.94], [8.212, 0.908, 1.346], [9.709, 9.487, 6.548], [1.712, 7.862, 3.523], [4.153, 8.589, 3.607], [3.665, 6.338, 2.313], [9.267, 4.92, 10.208], [4.749, 2.068, 5.993], [9.089, 6.724, 6.113], [2.323, 10.629, 10.637], [6.931, 1.241, 3.564], [9.844, 5.891, 1.476], [5.452, 10.703, 7.002], [6.971, 5.207, 5.779], [2.662, 9.16, 5.557], [0.239, 2.887, 8.297], [10.568, 0.371, 8.156], [10.542, 7.513, 8.176], [10.506, 1.636, 10.462], [4.583, 4.568, 6.652], [2.718, 2.826, 7.418], [8.842, 2.307, 8.486], [7.2, 10.168, 5.13], [5.461, 6.939, 7.077], [4.54, 6.232, 10.914], [0.319, 2.961, 4.864], [5.121, 8.606, 0.76], [3.007, 8.16, 10.176], [7.275, 9.677, 0.439], [4.802, 6.218, 4.633], [5.357, 4.493, 1.589], [9.784, 1.175, 5.766], [5.481, 8.199, 9.366], [8.019, 0.31, 9.939], [0.421, 8.846, 10.193], [1.813, 2.281, 10.748], [9.326, 2.242, 3.47], [2.282, 10.404, 3.076], [0.309, 7.679, 5.747], [4.167, 2.736, 10.082], [7.221, 8.768, 7.5], [2.186, 4.435, 9.297], [6.646, 3.398, 10.718], [0.459, 1.408, 1.734], [0.035, 3.845, 0.578], [0.687, 10.792, 6.028], [7.644, 3.423, 1.968], [7.881, 0.192, 7.347], [4.849, 0.012, 4.511], [2.936, 4.406, 0.681], [10.341, 7.548, 3.394], [9.201, 3.988, 5.491], [5.851, 0.906, 0.089], [2.755, 3.688, 4.959], [3.051, 0.286, 6.651], [1.137, 4.764, 6.739], [0.254, 6.273, 10.498]], "Si": [[1.956, 9.349, 9.805], [10.34, 1.817, 8.886], [10.342, 11.025, 6.62], [2.789, 3.526, 10.51], [5.474, 5.749, 6.002], [4.531, 7.837, 10.625], [0.496, 7.132, 4.229], [6.394, 7.564, 8.221], [6.799, 4.299, 0.905], [1.519, 3.792, 7.975], [6.966, 10.16, 6.732], [7.337, 0.091, 0.234], [8.47, 5.456, 5.256], [2.045, 10.145, 6.64], [10.471, 5.199, 0.157], [5.683, 2.21, 10.241], [0.379, 2.246, 0.434], [10.675, 7.559, 9.793], [6.36, 10.906, 3.934], [8.208, 6.166, 10.22], [2.664, 9.126, 3.909], [8.018, 1.954, 2.568], [9.872, 2.596, 4.94], [7.707, 1.168, 8.618], [4.53, 0.461, 6.03], [9.123, 6.852, 2.577], [4.706, 7.124, 3.296], [10.137, 7.871, 6.654], [3.731, 3.289, 6.223], [1.235, 4.282, 5.169], [4.122, 5.416, 1.095], [6.671, 8.661, 1.681]]}}, "structure_relaxed_by_dft": {"cubic_cell_side_angstrom": 11.129, "positions_angstrom": {"Na": [[2.792, 0.939, 9.0], [3.887, 10.568, 1.296], [0.748, 10.357, 1.309], [1.421, 1.201, 3.687]], "O": [[7.278, 5.755, 0.374], [6.178, 1.78, 8.72], [7.298, 6.376, 8.856], [6.297, 9.955, 2.641], [6.11, 7.302, 2.582], [1.939, 9.604, 8.155], [0.803, 5.508, 4.229], [8.421, 5.838, 3.688], [9.102, 7.508, 10.332], [8.232, 8.026, 1.943], [8.191, 0.902, 1.332], [9.681, 9.465, 6.522], [1.72, 7.872, 3.515], [4.172, 8.566, 3.624], [3.636, 6.329, 2.308], [9.251, 4.905, 10.18], [4.765, 2.064, 5.996], [9.07, 6.707, 6.11], [2.326, 10.621, 10.639], [6.92, 1.232, 3.56], [9.816, 5.871, 1.476], [5.443, 10.665, 6.996], [6.952, 5.185, 5.78], [2.681, 9.14, 5.567], [0.231, 2.895, 8.281], [10.542, 0.373, 8.141], [10.531, 7.509, 8.163], [10.461, 1.64, 10.443], [4.567, 4.566, 6.664], [2.713, 2.817, 7.411], [8.814, 2.32, 8.453], [7.184, 10.12, 5.111], [5.446, 6.948, 7.043], [4.514, 6.21, 10.889], [0.33, 2.954, 4.845], [5.096, 8.591, 0.758], [2.981, 8.143, 10.163], [7.256, 9.646, 0.421], [4.791, 6.177, 4.613], [5.334, 4.477, 1.589], [9.765, 1.175, 5.751], [5.452, 8.184, 9.344], [7.998, 0.309, 9.894], [0.408, 8.849, 10.191], [1.793, 2.269, 10.701], [9.321, 2.229, 3.451], [2.318, 10.408, 3.086], [0.322, 7.655, 5.739], [4.151, 2.734, 10.065], [7.224, 8.749, 7.503], [2.177, 4.445, 9.278], [6.634, 3.389, 10.694], [0.465, 1.398, 1.738], [0.039, 3.833, 0.581], [0.688, 10.763, 6.015], [7.622, 3.413, 1.973], [7.869, 0.199, 7.308], [4.834, 0.004, 4.507], [2.909, 4.38, 0.693], [10.327, 7.532, 3.389], [9.191, 3.977, 5.481], [5.831, 0.895, 0.078], [2.769, 3.666, 4.944], [3.048, 0.298, 6.646], [1.146, 4.763, 6.713], [0.255, 6.27, 10.483]], "Si": [[1.941, 9.344, 9.801], [10.307, 1.821, 8.864], [10.316, 11.001, 6.603], [2.769, 3.518, 10.486], [5.459, 5.734, 5.994], [4.505, 7.817, 10.603], [0.512, 7.123, 4.216], [6.373, 7.551, 8.205], [6.78, 4.29, 0.908], [1.513, 3.792, 7.957], [6.961, 10.127, 6.716], [7.322, 0.085, 0.216], [8.452, 5.439, 5.256], [2.046, 10.131, 6.636], [10.452, 5.186, 0.159], [5.667, 2.205, 10.21], [0.372, 2.231, 0.433], [10.647, 7.558, 9.779], [6.344, 10.874, 3.923], [8.185, 6.147, 10.192], [2.687, 9.119, 3.917], [8.006, 1.944, 2.56], [9.858, 2.59, 4.923], [7.682, 1.177, 8.578], [4.53, 0.459, 6.028], [9.103, 6.837, 2.578], [4.697, 7.095, 3.286], [10.121, 7.854, 6.64], [3.737, 3.278, 6.221], [1.25, 4.272, 5.147], [4.094, 5.396, 1.097], [6.653, 8.641, 1.669]]}}, "run_times": ["melt and quench on the learned potential PET-MAD-S 1.6 (with VASP's single points, to correct its pressure), 4 runs (99 to 102 atoms): 3,911 to 7,192 s each on 4 vCPUs (AMD EPYC, Intel Xeon).", "r²SCAN+rVV10 relaxation in VASP, 6 runs (99 to 102 atoms): 527 to 1,505 s each on 16 vCPUs (AMD EPYC, Intel Xeon).", "r²SCAN response to a field in VASP, 4 runs (99 to 102 atoms): 1,385 to 2,075 s each on 16 vCPUs (AMD EPYC).", "r²SCAN response to a field in VASP (again, by damped steps, as the Born charges had missed their sum rule), 3 runs (99 to 102 atoms): 953 to 2,280 s each on 16 vCPUs (AMD EPYC, Intel Xeon).", "r²SCAN+rVV10 force constants in VASP, 4 runs (99 to 102 atoms): 1,173 to 1,344 s each on 16 vCPUs (AMD EPYC, Intel Xeon).", "r²SCAN+rVV10 elastic constants in VASP, 6 runs (99 to 102 atoms): 1,652 to 2,419 s each on 16 vCPUs (AMD EPYC, Intel Xeon).", "HSE06 levels in VASP, 4 runs (99 to 102 atoms): 138 to 182 s each on 16 vCPUs (AMD EPYC, Intel Xeon).", "r²SCAN optical spectrum in VASP, 4 runs (99 to 102 atoms): 458 to 611 s each on 16 vCPUs (AMD EPYC, Intel Xeon).", "melt and quench on the learned potential PET-MAD-S 1.6, 2 runs (102 atoms): 3,162 to 3,331 s each on 4 vCPUs (Intel Xeon)."]}